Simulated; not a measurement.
{"formula": "Pd3Te2", "space_group": "Ibam", "property": "optical response and colour of a metal", "method": {"name": "r²SCAN", "program": "dft", "known_error": "In our tests on 21 metals, its reflectance near 633 nm missed the measured one by 4 percentage points in the median, but by 19 to 28 in copper, TiN and AuAl₂, and in an earlier test by 38 in VN."}, "notes": ["The spectrum is that of independent particles, without local fields or spin–orbit coupling. The free electrons' damping isn't calculated, but taken as 0.1 eV. The transitions between bands are smeared by 0.1 eV, and their lifetimes, which would smooth peaks and dips, are left out.", "A reflectance is a flat surface's at normal incidence, and the colour is that of its mirror reflection in daylight. They and ε are means over polarisations. The film is free-standing and has that mean ε, and the sunlight is AM1.5G. The sphere is far smaller than the wavelength, and a value for a range is a mean over photon energy.", "The lowest plasmon is taken as the first energy at which ε₁ rises through zero with an ε₂ under 2, or under 5 if that zero is sharp. The strongest peak of energy loss can lie far higher. Over 8 eV ε₁ often grazes zero, so the plasmon can be many eV wide, and another zero could have counted. Its energy hasn't been tested against measurement."], "structure": {"cell": {"a": 6.565, "b": 10.977, "c": 5.554}, "sites": [["Pd", "4a", 0, 0, 0.25], ["Pd", "8j", 0.1493, 0.3904, 0], ["Te", "8j", 0.2509, 0.146, 0]], "relaxed_in": "r²SCAN", "starting_structure": "a calculated one from the Alexandria database"}, "values": {"unscreened_plasma_energy_of_free_electrons_eV": 4.21, "least_unscreened_plasma_energy_over_polarisations_eV": 3.59, "polarisation_of_plasmon_and_onset": "along c", "lowest_plasmon_eV": 16.48, "interband_onset_eV": null, "reflectance_percent": {"450 nm": 48, "550 nm": 54, "633 nm": 59, "650 nm": 60}, "permittivity_at_633_nm": {"ε1": -6.2, "ε2": 14}, "interband_ε2": {"0.5 eV": 70, "0.75 eV": 51, "1 eV": 36, "1.25 eV": 25, "1.5 eV": 21, "2 eV": 13, "3 eV": 9.3, "5 eV": 5.9}, "plasmonic_quality_−ε1/ε2_at_633_nm": 0.44, "colour_CIELAB": {"L*": 79, "a*": 2, "b*": 6, "C*": 7}, "sunlight_absorbed_by_an_opaque_piece_percent": 38, "daylight_through_a_10_nm_film_percent": 34, "width_of_hyperbolic_range_eV": 0.0, "absorption_of_a_small_sphere_in_water_um2_per_um3": {"400 to 700 nm": 23, "700 to 1350 nm": 5.2}, "mean_interband_ε2_from_800_to_2500_nm": 38}, "ground_state": {"method": "r²SCAN", "program": "dft", "energy_above_hull_meV_per_atom": 60, "magnetic_order": "none"}, "notes_on_the_results": {"notes": ["The free electrons' plasma energy is 4.21 eV (3.6 along a, 4.3 along b and 4.7 along c). The plasmon is given for light polarised along c, where the crystal conducts best. That polarisation's ε₁ first rises through zero at 5.80 eV, but with an ε₂ of 4.5 that is too damped to count as a plasmon. With such a loss a zero counts only if its width is under a fifth of its energy, and this one's width is more than that energy. The lowest zero that is sharp, or has little loss, is the plasmon at 16.48 eV.", "For light polarised along c, the ε₂ of the transitions between bands is already over 1 at 0.3 eV, the lowest energy that is looked at, so no onset is given. A clear window, in which it stays under 1 just above the plasmon, is looked for only where the plasmon lies under 5 eV.", "At 633 nm, by axis, ε is −2.1 + 16i along a, −11 + 12i along b and −5.8 + 14i along c. Depending on the polarisation, it reflects 53% along a, 68% along b and 58% along c, a contrast of 15 points.", "The absorption of a small sphere of it in water has no strong, clear peak between 0.5 and 5 eV, but rises to 63 μm² per μm³ by 5 eV. The sphere's plasmon needs ε₁ near −3.5 and a small ε₂.", "From 4.61 eV to 5.79 eV, ε₁ is negative for one polarisation and positive for another, and that is the widest of several such stretches. But to count as hyperbolic it has to be larger in size than ε₂ in both, and no such range is 0.05 eV wide. Within that stretch it comes nearest at 5.56 eV, where ε is 0.63 + 6.2i along a, 0.00 + 6.0i along b and −0.44 + 4.9i along c.", "The remaining notes are on the crystal's structure and ground state.", "The crystal lies 60 meV per atom above another structure of this formula, one from OQMD in space group R32."]}, "run_times": {"this_property": ["r²SCAN single point with independent-particle optics (10 atoms, 300 k-points, 150-point k-mesh for the optics, 176 bands, k·p interpolation between the k-points): 2.8 min on 4 vCPUs (AMD EPYC)."]}}